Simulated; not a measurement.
{"formula": "Fr2MnBr6", "space_group": "Fm-3m", "property": "Bader charges", "method": {"name": "r²SCAN+U+rVV10 (U = 1.7 eV on Mn), with Bader's analysis of the density", "program": "our DFT code", "known_error": "In our tests on over 100 crystals, our DFT code's and VASP's mean charges of an element differed by 0.01 e in the median, and by about 0.3 e at most, in perchlorates, where our DFT code's match a calculation with all the electrons."}, "notes": ["A Bader charge is not an oxidation state: in a salt it's usually smaller, and in an alloy it also counts how the atoms share the space.", "Our own script averages the atoms' charges, and gives any maximum of the density on a bond between two like atoms of a non-metal or metalloid to those atoms.", "The values leave out spin–orbit coupling.", "The remaining notes are on the crystal's structure and ground state.", "Nearly all the compounds of Fr from which the hull is built are copies of like elements' compounds, so a missing competing phase is likelier than usual.", "In our tests on five chlorides and bromides, the gap in r²SCAN with a U was up to 1.5 eV too narrow.", "r²SCAN+U+rVV10 can choose the wrong magnetic order, or give one to a crystal that really has none."], "values": {"mean_charges_e": {"Fr": 0.86, "Mn": 1.45, "Br": -0.53}, "mean_basin_volumes_Å3": {"Fr": 39.6, "Mn": 9.8, "Br": 36.0}}, "structure": {"cell": {"a": 10.704}, "sites": [["Fr", "8c", 0.25, 0.25, 0.25], ["Mn", "4a", 0, 0, 0], ["Br", "24e", 0.2326, 0, 0]], "relaxed_in": "r²SCAN+U+rVV10 (U = 1.7 eV on Mn)", "starting_structure": "a guess, made by putting other elements into another crystal's structure, with its cell estimated from like compounds, by learned potentials and a fit to DFT's volumes"}, "ground_state": {"method": "r²SCAN+U+rVV10", "program": "our DFT code", "energy_above_hull_meV_per_atom": 34, "magnetic_order": "antiferromagnetic"}, "run_times": {"this_property": ["Our DFT code, r²SCAN+U+rVV10 single point with Bader charges (18 atoms, 64 k-points, spin-polarised): 26 s on 16 vCPUs (AMD EPYC)."]}}